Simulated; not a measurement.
{"formula": "TaSbS4", "space_group": "P2/m", "property": "Bader charges", "method": {"name": "r²SCAN+rVV10, with Bader's analysis of the density", "program": "our DFT code", "known_error": "In our tests on over 100 crystals, our DFT code's and VASP's mean charges of an element differed by 0.01 e in the median, and by about 0.3 e at most, in perchlorates, where our DFT code's match a calculation with all the electrons."}, "notes": ["Sites are numbered by element in the order of the structure's list, and are given only where an element's atoms differ by 0.05 e or more.", "A Bader charge is not an oxidation state: in a salt it's usually smaller, and in an alloy it also counts how the atoms share the space.", "Our own script averages the atoms' charges, and gives any maximum of the density on a bond between two like atoms of a non-metal or metalloid to those atoms.", "Electrons between the atoms, as in an electride, count as an atom's unless the density has a maximum there.", "The values leave out spin–orbit coupling."], "structure": {"cell": {"a": 6.544, "b": 3.587, "c": 6.29, "beta": 110.56}, "sites": [["Ta", "1a", 0, 0, 0], ["Sb", "1e", 0.5, 0.5, 0], ["S", "2m", 0.218, 0, 0.7566], ["S", "2n", 0.2354, 0.5, 0.2375]], "relaxed_in": "r²SCAN+rVV10", "starting_structure": "a calculated one from the Alexandria database"}, "values": {"mean_charges_e": {"Ta": 2.14, "Sb": 1.41, "S": -0.89}, "charges_of_unlike_sites_e": {"S1": -0.85, "S2": -0.92}, "mean_basin_volumes_Å3": {"Ta": 12.3, "Sb": 17.8, "S": 27.0}}, "ground_state": {"method": "r²SCAN+rVV10", "program": "our DFT code", "energy_above_hull_meV_per_atom": 31, "magnetic_order": "none"}, "run_times": {"this_property": ["Our DFT code, r²SCAN+rVV10 single point with Bader charges (6 atoms, 616 k-points): 7 s on 16 vCPUs (AMD EPYC)."]}}